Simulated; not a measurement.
{"formula": "YN", "space_group": "Fm-3m", "property": "relaxed structure and ground state", "method": {"name": "r²SCANh", "program": "dft", "in_general": "The crystal is relaxed with density functional theory in a plane-wave PAW code, using r²SCANh, a hybrid of r²SCAN with a tenth of exact exchange, with spin. DFT starts from a learned potential's guess (PET-MAD or PET-OMat) where that lies near the starting structure, and from the starting structure too where the guess goes far. A few collinear magnetic orders are tried wherever a moment survives, and the relaxation keeps the starting symmetry unless such an order lowers it. All this is at 0 K, for perfectly ordered crystals, without zero-point energy, spin–orbit coupling, a Hubbard U or long-range dispersion forces. Here r²SCAN relaxes each crystal first and searches its magnetic orders. r²SCANh then relaxes it again on a coarser k-mesh, and its energy is corrected to the usual mesh by the change that r²SCAN shows between the two. That leaves an error of about 2 meV per atom in an insulator, and up to 20 in a metal. Where both functionals give a crystal no moments and a gap of over 0.15 eV, and r²SCAN shows that the coarser mesh displaces its structure, that is corrected in the same way."}, "structure": {"cell": {"a": 4.89}, "sites": [["Y", "4a", 0, 0, 0], ["N", "4b", 0.5, 0.5, 0.5]], "relaxed_in": "r²SCANh", "starting_structure": "a measured one from the Crystallography Open Database", "before_relaxation": {"space_group": "Fm-3m", "cell": {"a": 4.894}, "sites": [["Y", "4a", 0, 0, 0], ["N", "4b", 0.5, 0.5, 0.5]]}}, "values": {"volume_Å3_per_atom": 14.62, "density_g_per_cm3": 5.84, "formation_energy_eV_per_atom": -1.969, "band_gap_eV": 1.14, "least_direct_gap_eV": 1.56, "magnetic_order": "none"}, "measured": ["Measured at an unlisted temperature: a = 4.894 Å (High Temperatures-High Pressures 22, 453, 1990; COD 1538753). The relaxed volume is 0.2% smaller."], "notes_on_the_results": {"notes": ["Relaxed YN: space group Fm-3m, 2 atoms in the primitive cell, 14.62 Å³ per atom, 5.84 g/cm³", "Neighbours: Y has 6 N at 2.45 Å and 12 Y at 3.46 Å [YN₆ octahedron]. N has 6 Y at 2.45 Å.", "Formation energy: −1.969 eV per atom, from hcp Y (space group P6_3/mmc, ferromagnetic in the lowest state that our search found in r²SCANh, unlike the real metal; the moments lower it by about 75 meV per atom) and N₂ molecules.", "Magnetism: no moments.", "r²SCAN had relaxed the crystal to 14.67 Å³ per atom.", "Band gap (r²SCANh): 1.14 eV, indirect, from Γ to X. The least direct gap is 1.56 eV, at X. On this structure r²SCAN's gap is 0.58 eV, and its least direct gap is 0.97 eV."]}, "run_times": {"this_calculation": ["r²SCAN single point, 5 runs (2 atoms): from 1 s (11×11×11 k-mesh) to 2 s (7×7×7 k-mesh) on 4 vCPUs (AMD EPYC), summing to 9 s.", "r²SCAN relaxation (2 atoms, 9×9×9 k-mesh, 4 steps): 4 s on 4 vCPUs (AMD EPYC).", "r²SCANh relaxation (2 atoms, 7×7×7 k-mesh, 4 steps): 22 s on 16 vCPUs (AMD EPYC).", "r²SCAN single point with band energies, 2 runs (2 atoms, 9×9×9 k-mesh): 1 s (bands at 145 k-points) and 1 s (bands at 5 k-points) on 4 vCPUs (AMD EPYC).", "r²SCANh single point (2 atoms, 8×8×8 k-mesh): 4 s on 16 vCPUs (Intel Xeon).", "Together these used 7.9 vCPU-minutes."]}}